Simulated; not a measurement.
{"film": "amorphous Ta₂O₅", "guest": "K", "method": "Plane-wave PAW DFT in our DFT code, at Γ, in fixed periodic cells with one added atom of the guest. Many starts were proposed by a learned potential, and r²SCAN found every structure here, with a cutoff of 330 eV, coarse grids and a held total spin. Energies are single points at those structures, with a free spin and the program's search for lower electronic states, in r²SCAN, r²SCAN+rVV10 and PBEsol at 570 eV, and in HSE06 and DD-PBE0 at 510 eV. (The cutoffs are smooth, and the program's warnings quote their upper ends, 10% higher.) Another method may prefer another site, spin or path than r²SCAN's. DD-PBE0 is PBE0 with 1/ε∞ of exact exchange, here 0.23. A full shell with a wide gap was tested for a magnetic state only in r²SCAN. There is no spin–orbit coupling, and no thermal or zero-point term. A cell's highest filled and lowest empty Kohn–Sham levels are given where they lie at the guest, shifted for its images, which can put them outside the gap.", "cells": "The film is modelled by 6 periodic cells, with no surface, which were chosen from 8 for a low energy and a wide gap. First the learned potential PET-MAD-S 1.6 quenched them from the melt at a median rate of about 70 K/ps, with springs to keep hot anions from pairing. r²SCAN, in an earlier build of our DFT code, then aged each by keeping whichever of over 100 local disturbances lowered it, and r²SCAN+rVV10 relaxed it to zero stress. This record uses 3 of them.", "check_against_measurements": "We found no measured energy of solution or charge level to check these against. Ten ions' bonds in silica, two silicate glasses and As₂Se₃ were a mean of 3.7% from those in X-ray absorption, and mostly too long, which missed our mark of 3%. The measured ions have compensating charges nearby, which these lack, and six are in a glass of another composition.", "known_errors": "Cells scatter by a median 0.14 eV, and in 10 trials another seed's first search moved the stablest energy by a mean of 0.15 eV (each about 6% of a typical one), and at worst by 0.65 eV. In cells four times as large, 9 energies at charge +1 moved by a mean of 0.02 eV (about 1%), 16 at +2 by 0.10 eV (2%), and 10 at higher charges by 0.25 eV (5%), and at worst by 0.53 eV. About a tenth of charged sites have a potential that is centred away from the guest, and can be further off. VASP's r²SCAN, at the same structures, differed from 21 energies of solution by a mean of 0.04 eV (1.5%). A search twice as hard found a site over 0.1 eV lower for 16 of 81 charges, and ended that much higher for 3. Real films have rarer and deeper sites, and other defects, than a few small cells do, and their density may differ.", "film_alone": {"atoms_in_a_cell": {"O": 75, "Ta": 30}, "density_g_per_cm3": 7.82, "r²SCAN_permittivity_at_Γ_as_a_median_of_three_cells": {"static": 22.33, "optical": 4.35}, "gap_at_Γ_eV": {"r²SCAN": 3.74, "r²SCAN+rVV10": 3.73, "PBEsol": 3.27, "HSE06": 4.81, "DD-PBE0": 5.39}}, "definitions": "An energy of solution is that of moving one atom from its own crystal (bcc K, relaxed in each semilocal method on a dense mesh), or from the vacuum, to the lowest site found in a cell. Any electrons go to or from the middle of that method's gap. A real contact sets another Fermi level, and each eV higher adds the charge × 1 eV, so a negative energy needn't mean that the metal dissolves. A charge is the whole cell's, and needn't be the guest's oxidation state. Its images are corrected by Kumagai and Oba's scheme. Charges from 0 to +1 were tried. A learned potential relaxed over 100 starts in a cell, in its voids and its bonds, and at each charge r²SCAN relaxed the lowest few and some others. The guest replaces no atom, so a slow reaction with the film could end lower. A charge has values only if r²SCAN leaves no loose electron, hole or spin in the film in at least half of the cells, though the film's own bonds may take up or give a pair of electrons. A level under 0 or over the gap lies in a band. Two of the film's atoms count as bonded up to 0.33 Å over their covalent radii's sum, unless both are Si, Ge, B or P and they share two or more N, O or C neighbours. A bond is listed as broken or made only if their distance also changes by over 0.5 Å, and a metal's contacts with metals, Si or Ge aren't listed.", "stablest_charge_at_mid-gap": {"r²SCAN": "+1", "r²SCAN+rVV10": "+1", "PBEsol": "+1", "HSE06": "+1", "DD-PBE0": "+1"}, "its_mean_energy_of_solution_eV": {"from_its_crystal": {"r²SCAN": -3.35, "r²SCAN+rVV10": -3.6, "PBEsol": -3.08}, "from_the_free_atom": {"r²SCAN": -4.2, "r²SCAN+rVV10": -4.52, "PBEsol": -4.0, "HSE06": -4.05, "DD-PBE0": -4.04}}, "references'_moments_μB": {"the_free_atom": 1.0}, "methods_agree_on": {"the_sign_from_its_crystal": true, "the_sign_from_the_free_atom": true}, "by_charge": {"+1": {"mean_from_its_crystal_eV": {"r²SCAN": -3.35, "r²SCAN+rVV10": -3.6, "PBEsol": -3.08}, "mean_from_the_free_atom_eV": {"r²SCAN": -4.2, "r²SCAN+rVV10": -4.52, "PBEsol": -4.0, "HSE06": -4.05, "DD-PBE0": -4.04}, "r²SCAN_lowest_sites": {"cell 1": {"from_its_crystal_eV": -3.54, "charge_correction_in_that_eV": 0.14, "film's_bonds_changed": "none", "neighbours_Å": "O 2.58, O 2.69, O 2.71, O 2.79, O 2.96, O 3.01, O 3.14, O 3.19, O 3.23", "guest's_Bader_charge_e": 0.88, "cell's_moment_μB": 0, "atoms_within_3.6_Å_of_the_guest_xyz": "O 0.83 2.44 0.16; O 2.55 -0.82 -0.19; O -1.45 -2.01 -1.10; O 0.02 1.04 2.59; O 1.18 -1.74 -2.09; O -2.41 0.43 -1.76; O 1.37 -1.43 2.43; O -1.72 2.46 1.10; O -0.85 2.49 -1.86; O 2.03 0.92 -2.49; O 2.52 0.97 2.06; O -0.62 -2.78 1.88; Ta -3.23 -1.02 -0.92; Ta 3.07 -0.98 1.51"}, "cell 2": {"from_its_crystal_eV": -3.45, "charge_correction_in_that_eV": 0.14, "film's_bonds_changed": "none", "neighbours_Å": "O 2.52, O 2.55, O 2.63, O 2.68, O 2.72, O 2.84, O 2.93, O 3.15, O 3.18", "guest's_Bader_charge_e": 0.87, "cell's_moment_μB": 0, "atoms_within_3.6_Å_of_the_guest_xyz": "O -0.08 -2.34 0.91; O -2.17 1.09 -0.80; O 0.03 2.57 -0.58; O 2.41 1.13 0.33; O 0.95 -1.01 -2.34; O -2.34 -0.89 1.33; O 0.87 0.46 2.76; O 2.89 -1.08 -0.64; O -1.64 1.74 2.10; Ta 1.81 2.93 -0.01; Ta -2.10 -2.74 0.88; O 1.07 2.84 1.93"}, "cell 3": {"from_its_crystal_eV": -3.05, "charge_correction_in_that_eV": 0.14, "film's_bonds_changed": "none", "neighbours_Å": "O 2.53, O 2.68, O 2.86, O 2.87, O 2.90, O 2.97, O 3.02, O 3.27, O 3.28", "guest's_Bader_charge_e": 0.87, "cell's_moment_μB": 0, "atoms_within_3.6_Å_of_the_guest_xyz": "O 0.34 0.92 2.33; O -0.72 -1.73 -1.92; O -1.47 1.69 -1.78; O 2.15 -1.65 -0.93; O -0.80 -2.75 0.48; O -1.71 2.29 0.81; O 1.20 1.87 -2.05; O 0.63 -2.10 2.43; O -3.10 -1.02 -0.34; O 2.71 -0.28 1.87; Ta -0.23 1.30 -3.18; Ta -0.70 2.47 2.33; Ta -2.19 -2.56 -0.93; Ta 1.00 -2.41 -2.38; Ta 1.30 -0.64 3.27"}}}}, "charges_with_no_value": {"0": "In r²SCAN an electron lies in the film, away from the guest, in most or all of the cells."}, "run_times": ["the guest's starting places, by geometry alone, 3 runs: 7 to 8 s each on 4 vCPUs (AMD EPYC, Intel Xeon).", "relaxations with a learned potential, and not DFT, 12 runs (106 atoms): 3 to 21 s each on one shared H100.", "relaxations at each charge, in r²SCAN at the searches' cutoff, in our DFT code, 3 runs (106 atoms): 458 to 594 s each on 8 vCPUs (AMD EPYC).", "single points in r²SCAN, then r²SCAN+rVV10, then PBEsol, with the search for lower states, in our DFT code, 6 runs (105 to 106 atoms): 105 to 251 s each on 8 vCPUs (AMD EPYC, Intel Xeon).", "single points in HSE06, then DD-PBE0, with the search for lower states, in our DFT code, 6 runs (105 to 106 atoms): 15 to 19 s each on one H200.", "relaxations of the film with the guest taken out, in r²SCAN at the searches' cutoff, in our DFT code, 3 runs (105 atoms): 61 to 67 s each on 4 vCPUs (AMD EPYC, Intel Xeon).", "the free atom in r²SCAN, in our DFT code (1 atoms): 40 s on 8 vCPUs (AMD EPYC).", "the free atom in r²SCAN+rVV10, in our DFT code (1 atoms): 37 s on 8 vCPUs (AMD EPYC).", "the free atom in PBEsol, in our DFT code (1 atoms): 19 s on 8 vCPUs (AMD EPYC).", "the free atom in HSE06, in our DFT code (1 atoms): 25 s on 8 vCPUs (AMD EPYC).", "the free atom in DD-PBE0, in our DFT code (1 atoms): 42 s on 8 vCPUs (AMD EPYC).", "the guest's own crystal, relaxed in r²SCAN, in our DFT code (1 atoms): 12 s on 8 vCPUs (AMD EPYC).", "the guest's own crystal, relaxed in r²SCAN+rVV10, in our DFT code (1 atoms): 15 s on 8 vCPUs (AMD EPYC).", "the guest's own crystal, relaxed in PBEsol, in our DFT code (1 atoms): 11 s on 8 vCPUs (AMD EPYC)."]}